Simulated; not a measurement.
{"molecule": "SeH(NCO)", "what": "The cross section and rate for the ionisation of hydrido(isocyanato)selenium by electrons, with its polarisability, in the gas", "formula": "CHNOSe", "ligands": {"NCO": "isocyanato"}, "about": "Each species is calculated as one molecule in vacuum, in its lowest form found. Molecules are chosen to fill series, and some have never been made.", "series": ["The ions of MH(NCO), in the gas", "The ions of Se(NCO)X, in the gas", "The ions of SeHX, in the gas", "The ions of SeH₂₋ₙ(NCO)ₙ, in the gas"], "method": {"structure": "The lowest form found of the neutral, a singlet, from starts that the learned potential OrbMol-v2 proposed. It was relaxed in ωB97X-D3(BJ), in PySCF.", "cross_section": "The binary-encounter-Bethe (BEB) model of Kim and Rudd (Phys. Rev. A 50, 3954), a formula with no fitted constant, on the binding and kinetic energies of Hartree–Fock orbitals from PySCF 2.15.1. Those are in def2-TZVP. The level with the largest share (96%) of the orbital that ωB97X-D3(BJ)'s ion lacks is moved to ωB97M-V's vertical ionisation energy, as is any that lies above that, and the others keep Hartree–Fock's energies, which are often too deep. The rates depend strongly on those levels, so they're rougher than the peak. It's the total over all the ions that a collision gives, but leaves out excitation followed by autoionisation. Orbitals of like energies are listed together. Atoms beyond Ne have that basis uncontracted, and SBKJC core potentials, after Huo and Kim (Chem. Phys. Lett. 319, 576). Ionisation from those cores is left out.", "on_G₀W₀'s_levels": "The same sum, on ωB97X-D3(BJ)'s orbitals in that basis, with their binding energies from PySCF's G₀W₀ (density-fitted, by analytic continuation), and with no level moved. Each estimates a band of the photoelectron spectrum, without spin–orbit coupling, though beyond about 20 eV a real band often breaks up into satellites. Levels that DFT puts deeper than 40 eV only keep DFT's energies, and are marked so. A level's make-up is Löwdin's, in the free atoms' orbitals.", "dipole_and_polarisability": "ωB97M-V without its VV10 term, in PySCF, with all electrons in x2c-TZVPPall and diffuse functions. The polarisability is the electronic part alone, from the dipole in small static fields."}, "checks_against_measurements": ["On 13 measured peak cross sections of main-group molecules (etchants, CO2 and halides of Si, Ga, Ge and Sn), BEB on Hartree–Fock's levels is off by a mean of 1.54 Å² (20.6%), and it misses the limits that were set beforehand (20% in values, 50% in their differences, and 85% of those with the right sign). Its mean signed error is -9.8%, and its largest is 3.71 Å². Its differences between related molecules are 38% off, and 10 of the 11 that are clearly not zero have the right sign. On those 13, BEB on G₀W₀'s levels is off by 22.7%, and misses the limits too. On 7 more (alcohols, oxides of nitrogen and C2H2), which are too few to judge, the two are off by 12.5% and 20.6%, or 16.1% and 19.5% with a rough value for SiMe4.", "The rates, and the cross sections away from the peak, aren't checked.", "On 240 measured photoelectron bands up to 20 eV, of 50 small closed-shell molecules with no metal (matched in order), G₀W₀ is off by a mean of 0.24 eV (1.6%) and at most 1.0 eV, which passes the limit of 3% that was set beforehand. On 58 measured first bands of closed shells, many with heavy atoms, G₀W₀ is off by a mean of 0.15 eV (1.3%) and at most 0.5 eV, which passes the limit of 3% that was set beforehand. Radicals' aren't checked.", "On 16 measured polarisabilities (of hydrides, halides, three metallocenes and OsO4), ωB97M-V is off by a mean of 0.31 Å³ (3.6%), which passes the limit of 6% that was set beforehand, as do its trends. It had no case like this one, so this counts as unchecked."], "vertical_ionisation_energy_eV": {"ωB97M-V": 9.29, "PBE0-D3(BJ)": 9.2, "r²SCAN-D4": 9.1, "B2GP-PLYP-D3(BJ)": 9.24, "CCSD(T)": 9.34}, "Hartree–Fock_orbitals_[binding_eV,kinetic_eV,electrons]": [[9.6, 26.0, 2, "moved to the ionisation energy"], [12.2, 40.9, 2], [13.4, 42.5, 2], [15.1, 29.0, 2], [17.9, 46.0, 4], [18.2, 40.0, 2], [20.2, 68.7, 2], [26.6, 21.2, 2], [34.6, 55.7, 2], [40.0, 75.0, 2], [310.4, 435.9, 2], [424.6, 601.9, 2], [561.0, 794.4, 2]], "BEB_cross_section_Å²": {"10 eV": 0.125, "12 eV": 0.49, "15 eV": 1.26, "20 eV": 2.8, "30 eV": 5.34, "50 eV": 7.54, "70 eV": 8.1, "100 eV": 7.99, "200 eV": 6.46, "500 eV": 3.85, "1000 eV": 2.35}, "its_peak": {"eV": 78, "Å²": 8.14}, "BEB_rate_coefficient_for_Maxwellian_electrons_m³_per_s": {"kT = 2 eV": {"value": 2.5e-16, "with_the_methods'_highest_and_lowest_ionisation_energies": [2.4e-16, 2.8e-16]}, "kT = 3 eV": {"value": 1.8e-15, "with_the_methods'_highest_and_lowest_ionisation_energies": [1.8e-15, 1.9e-15]}, "kT = 5 eV": {"value": 1.1e-14, "with_the_methods'_highest_and_lowest_ionisation_energies": [1.1e-14, 1.1e-14]}, "kT = 10 eV": {"value": 5.5e-14, "with_the_methods'_highest_and_lowest_ionisation_energies": [5.4e-14, 5.6e-14]}}, "on_G₀W₀'s_levels": {"G₀W₀_levels_[binding_eV,kinetic_eV,electrons,make-up]": [[9.3, 29.7, 2, "70% Se 4p"], [11.5, 46.2, 2, "44% N 2p, 25% O 2p"], [12.4, 42.6, 2, "39% N 2p, 33% O 2p"], [14.3, 28.2, 2, "43% Se 4p, 20% O 2p"], [16.1, 47.5, 2, "29% N 2p, 26% O 2p"], [16.2, 45.1, 2, "38% O 2p, 37% C 2p"], [16.8, 45.3, 2, "29% O 2p, 21% N 2p"], [17.8, 62.7, 2, "44% O 2p"], [23.7, 22.2, 2, "59% Se 4s, 22% N 2p"], [29.5, 55.7, 2, "45% N 2s, 25% C 2p"], [34.1, 76.2, 2, "55% O 2s, 20% C 2s"], [283.5, 435.2, 2, "99% C 1s", "DFT's"], [393.3, 601.3, 2, "100% N 1s", "DFT's"], [524.4, 793.7, 2, "100% O 1s", "DFT's"]], "BEB_cross_section_Å²": {"10 eV": 0.107, "12 eV": 0.475, "15 eV": 1.36, "20 eV": 3.21, "30 eV": 5.99, "50 eV": 8.39, "70 eV": 8.97, "100 eV": 8.81, "200 eV": 7.1, "500 eV": 4.22, "1000 eV": 2.57}, "its_peak": {"eV": 77, "Å²": 9.0}, "BEB_rate_coefficient_for_Maxwellian_electrons_m³_per_s": {"kT = 2 eV": 2.5e-16, "kT = 3 eV": 1.9e-15, "kT = 5 eV": 1.2e-14, "kT = 10 eV": 6.1e-14}, "agreement": "Its first level, at 9.34 eV, is within 1% of ωB97M-V's vertical ionisation energy. Its peak is 11% above that on Hartree–Fock's levels, and its rate at kT = 3 eV is 7% above theirs."}, "in_ωB97M-V": {"dipole_moment_D": 2.43, "mean_polarisability_Å³": 7.51}, "atoms_in_ωB97X-D3(BJ)_Å": "Se 0.000 0.000 0.000; H -0.952 0.954 0.569; O 2.509 -1.820 2.264; C 1.649 -1.119 1.905; N 0.747 -0.362 1.637", "run_times": ["ωB97X-D3(BJ) relaxations of a neutral species, with its vibrations, and its single points in four functionals and with spin–orbit coupling, and its ions at that structure, its Hartree–Fock orbitals and its dipole in small fields, in PySCF (5 atoms): 259 s on 4 vCPUs (AMD EPYC).", "ωB97X-D3(BJ) single points of a neutral and its cation, with the neutral's Hartree–Fock orbitals and G0W0 levels, in PySCF (5 atoms): 34 s on 4 vCPUs (Intel Xeon)."]}